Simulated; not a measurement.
{"formula": "Ag3RhBr2F6", "space_group": "C2/m", "property": "Bader charges", "method": {"name": "r²SCAN, with Bader's analysis of the density", "program": "our DFT code", "known_error": "In our tests on over 100 crystals, our DFT code's and VASP's mean charges of an element differed by 0.01 e in the median, and by about 0.3 e at most, in perchlorates, where our DFT code's match a calculation with all the electrons."}, "notes": ["Sites are numbered by element in the order of the structure's list, and are given only where an element's atoms differ by 0.05 e or more.", "A Bader charge is not an oxidation state: in a salt it's usually smaller, and in an alloy it also counts how the atoms share the space.", "Our own script averages the atoms' charges, and gives any maximum of the density on a bond between two like atoms of a non-metal or metalloid to those atoms.", "Electrons between the atoms, as in an electride, count as an atom's unless the density has a maximum there.", "The remaining notes are on the crystal's structure and ground state.", "Without a U, r²SCAN can turn an insulating oxide or halide with moments into a metal.", "r²SCAN can give a metal moments that are too large, or that the real one lacks, and can choose the wrong order."], "caution": "The crystal's structure or ground state is in some doubt; see the notes after the results.", "structure": {"cell": {"a": 12.86, "b": 6.44, "c": 4.987, "beta": 91.95}, "sites": [["Ag", "2a", 0, 0, 0], ["Ag", "4f", 0.25, 0.25, 0.5], ["Rh", "2d", 0, 0.5, 0.5], ["Br", "4i", 0.1923, 0, 0.8658], ["F", "4i", 0.3769, 0, 0.2788], ["F", "8j", 0.0671, 0.2832, 0.2992]], "relaxed_in": "r²SCAN", "starting_structure": "a calculated one from the Alexandria database"}, "values": {"mean_charges_e": {"Ag": 0.78, "Rh": 1.96, "Br": -0.3, "F": -0.62}, "charges_of_unlike_sites_e": {"Ag1": 0.83, "Ag2": 0.75}, "mean_basin_volumes_Å3": {"Ag": 18.5, "Rh": 10.8, "Br": 28.3, "F": 13.9}}, "ground_state": {"method": "r²SCAN", "program": "our DFT code", "energy_above_hull_meV_per_atom": 0, "magnetic_order": "ferromagnetic"}, "notes_on_the_results": {"notes": ["The remaining notes are on the crystal's structure and ground state.", "The ground state leaves out spin–orbit coupling, which is strong on Rh, and can change or remove the moments, and with them the order and any gap."]}, "run_times": {"this_property": ["Our DFT code, r²SCAN single point with Bader charges (12 atoms, 480 k-points, spin-polarised): 66 s on 16 vCPUs (Intel Xeon)."]}}